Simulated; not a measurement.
{"formula": "CePdPb", "space_group": "P-62m", "property": "electric field gradients and quadrupole couplings", "method": {"name": "r²SCAN", "program": "dft", "known_error": "In our tests on 74 crystals, none a known magnet or with a U, 83 quadrupole couplings lay typically 10% from the measured ones, but small ones can be far off, and in four salts with nearly degenerate d orbitals Fe's Mössbauer splittings were mostly 1.6 to 3 times too large."}, "notes": ["Spin–orbit coupling is left out, which can move the gradients at and beside Ce and Pb. In our tests it moved some heavy elements' by next to nothing, and Bi's in Bi₂Se₃ by over half.", "The gradients are those of the magnetic state, whose order, uneven filling of the orbitals or slight distortion can give a site a gradient or an asymmetry that the structure's symmetry forbids. An NQR line leaves out the hyperfine field of that order, which would split it.", "The remaining notes are on the crystal's structure and ground state.", "r²SCAN leaves the 4f electron of trivalent Ce at the Fermi level, which can make an insulator a metal. A partly filled 4f shell has several states in r²SCAN, and a calculation can end in one that is up to 0.1 eV per atom above the lowest.", "r²SCAN can give a metal moments that are too large, or that the real one lacks, and can choose the wrong order."], "caution": "Some of these results are doubtful; see the notes after them.", "structure": {"cell": {"a": 7.785, "c": 4.185}, "sites": [["Ce", "3f", 0.4118, 0, 0], ["Pd", "1a", 0, 0, 0], ["Pd", "2d", "1/3", "2/3", 0.5], ["Pb", "3g", 0.7448, 0, 0.5]], "relaxed_in": "r²SCAN", "starting_structure": "a calculated one from the Open Quantum Materials Database"}, "values": {"sites": null}, "ground_state": {"method": "r²SCAN", "program": "dft", "energy_above_hull_meV_per_atom": 0, "magnetic_order": "ferromagnetic", "kind_of_order_is_decided_in_this_method": false}, "notes_on_the_results": {"notes": ["The gradients are for atoms at rest. Vzz is the tensor's principal value of largest size, in 10²¹ V/m², and η its asymmetry. C_Q is the size of eQVzz/h, for ¹⁰⁵Pd, which has spin 5/2 and Q = +660 mb (Stone, IAEA, INDC(NDS)-0833, 2021). A site's number counts its element's sites in the structure's order. None is given as a value, since a gradient at Pd didn't settle.", "The gradient at Pd1 didn't settle, since its Vzz of about +0.49 changes by 0.28 on a coarser mesh of k-points.", "At Pd2, Vzz = +13.1 along c and η = 0, so ¹⁰⁵Pd has C_Q = 209 MHz and its highest NQR line at 62.7 MHz. A coarser mesh of k-points changes it by 9%.", "By Löwdin's projections, Pd2's d orbitals hold 9.30 electrons, and dxy + dx²−y² − (dxz + dyz)/2 − dz² is +0.03, with z along the axis of Vzz. These counts move charge from anions to cations, so they compare only between sites with like neighbours, and to about 0.03 electron. A positive imbalance makes Vzz more positive, but uneven p orbitals, which aren't counted, often outweigh it.", "Vzz at other sites: Ce +0.76, Pb +23.8. Vzz at Ce is unsure, since the f shell may be partly filled, and this calculation can't be relied on for which of its orbitals are filled.", "At another element's site that isn't called unsure, a coarser mesh of k-points may change the gradient by up to a quarter, or by 0.04 × 10²¹ V/m² where it is small.", "The remaining notes are on the crystal's structure and ground state.", "The magnetic order is undecided, since the states that were compared may fill their orbitals differently.", "Spin–orbit coupling takes the ground state's density of states at the Fermi level from 0.37 to 0.00 per eV per atom."]}, "run_times": {"this_property": ["r²SCAN single point with electric field gradients, 2 runs (9 atoms, spin-polarised): 2.9 min (960 k-points) and 5.9 min (2,420 k-points) on 16 vCPUs (AMD EPYC).", "r²SCAN single point (9 atoms, 588 k-points, spin-polarised): 2.3 min on 16 vCPUs (AMD EPYC).", "Together these used 2.9 vCPU-hours."]}}